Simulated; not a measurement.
{"formula": "Sc4MgCuGa2", "space_group": "R-3m", "property": "electric field gradients and quadrupole couplings", "method": {"name": "r²SCAN", "program": "dft", "known_error": "In our tests on 74 crystals, 83 quadrupole couplings of various elements lay typically 10% from the measured ones, and within 25% four times in five, though small ones can be far off."}, "notes": ["The gradients are for atoms at rest. Vzz is the tensor's principal value of largest size. A coupling is the size of eQVzz/h, for the isotope's tabulated quadrupole moment Q (Stone, IAEA, INDC(NDS)-0833, 2021). A site's number counts its element's sites in the structure's order."], "caution": "Some of these results are doubtful; see the notes after them.", "structure": {"cell": {"a": 4.756, "c": 23.272}, "sites": [["Sc", "6c", 0, 0, 0.1322], ["Sc", "6c", 0, 0, 0.3839], ["Mg", "3a", 0, 0, 0], ["Cu", "3b", 0, 0, 0.5], ["Ga", "6c", 0, 0, 0.2571]], "relaxed_in": "r²SCAN", "starting_structure": "a calculated one from the Alexandria database"}, "values": {"sites": {"Sc1": {"Vzz_1e21_V_per_m2": 0.56, "asymmetry": 0.0, "isotope": "45Sc", "quadrupole_coupling_size_MHz": 2.99, "highest_NQR_line_MHz": 0.641}, "Sc2": {"Vzz_1e21_V_per_m2": -0.88, "asymmetry": 0.0, "isotope": "45Sc", "quadrupole_coupling_size_MHz": 4.69, "highest_NQR_line_MHz": 1.01}, "Mg": {"Vzz_1e21_V_per_m2": -0.55, "asymmetry": 0.0, "isotope": "25Mg", "quadrupole_coupling_size_MHz": 2.64, "highest_NQR_line_MHz": 0.792}, "Cu": {"Vzz_1e21_V_per_m2": 1.97, "asymmetry": 0.0, "Vzz_axis": "along c (towards a neighbouring Sc)", "isotope": "63Cu", "quadrupole_coupling_size_MHz": 10.5, "highest_NQR_line_MHz": 5.24}, "Ga": {"Vzz_1e21_V_per_m2": 0.42, "asymmetry": 0.0, "isotope": "69Ga", "quadrupole_coupling_size_MHz": 1.73, "highest_NQR_line_MHz": 0.864}}}, "ground_state": {"method": "r²SCAN", "program": "dft", "energy_above_hull_meV_per_atom": 23, "magnetic_order": "none"}, "notes_on_the_results": {"notes": ["By Löwdin's projections, Cu's d orbitals hold 9.69 electrons, and dxy + dx²−y² − (dxz + dyz)/2 − dz² is −0.01, with z along the axis of Vzz. These counts move charge from anions to cations, so they compare only between sites with like neighbours, and to about 0.03 electron. A positive imbalance makes Vzz more positive, but uneven p orbitals, which aren't counted, often outweigh it.", "At Sc1, Sc2, Mg and Ga, a coarser mesh of k-points may change the gradient by up to a quarter, or by 0.04 × 10²¹ V/m² where it is small."]}, "run_times": {"this_property": ["r²SCAN single point with electric field gradients, 2 runs (8 atoms): 9 s (1,323 k-points) and 13 s (2,916 k-points) on 16 vCPUs (AMD EPYC).", "r²SCAN single point (8 atoms, 784 k-points): 25 s on 4 vCPUs (AMD EPYC).", "Together these used 7.5 vCPU-minutes."]}}